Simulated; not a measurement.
{"title": "The residual resistivity of CuAl2 (θ phase) with Cl on sites of Al, 2.9 for each 100 of all its sites, which is 4% of its Al sites", "composition, at.%": {"Cu": 33.3, "Al": 63.8, "Cl": 2.9}, "the perfect crystal": "CuAl2 (θ phase), I4/mcm (140)", "series": ["The residual resistivity of CuAl2 (θ phase) with Cl on sites of Al", "The residual resistivity of CuAl2 (θ phase) with defects, about 3 for each 100 of all the crystal's sites", "The residual resistivity of aluminides with Cl on sites of Al, about 3 for each 100 of all the crystal's sites"], "method": "The Kubo–Greenwood formula, summed by our own script on the levels and velocities of plane-wave PAW DFT in VASP 6.6.1, in r²SCAN, PBEsol and LDA, all on structures that PBEsol relaxed at 400 eV on 2×2×2 k-points. Each method has one self-consistent run on each cell, on 8 other inequivalent k-points, at 400 eV, with a Gaussian smearing of 0.1 eV and the PBE PAW datasets Al, Cl and Cu. The runs have no spin, and no moments were tried. A periodic cell conducts perfectly by itself, so each one's conductivity, as a mean over directions, was summed with an added scattering rate η of 0.1 to 0.5 eV (a Lorentzian's half width), and fitted to 1/(ρ + aη) + cη. The result is the cells' mean ρ, and the extrapolation is our own. The atoms are at rest, so it leaves out phonons, as well as grain boundaries, surfaces, spin–orbit coupling and localisation beyond the cell.", "structures found by": "Three supercells of different shapes each had 70 Cu and 140 Al sites. In each, 6 random Al atoms were replaced by Cl. Each cell was shaken and relaxed on the learned potential PET-MAD, and PBEsol then relaxed its atoms and its cell. The disorder is frozen in, and wasn't annealed. We didn't calculate whether the crystal would hold so much, or would hold it in this form, so a real film may instead have other defects, clusters or a second phase.", "our tests": "We compared about 680 of our results with about 3 defects for each 100 sites, in PBEsol, with the dilute limit by another method and program, which they needn't match exactly. In hosts with ample carriers, about 530 defects with no spin gave a median of 0.99 times that limit, with four fifths between 0.78 and 1.22 times, and all between 0.3 and 2.5. Another 70 weak scatterers, whose limit is under 5 µΩ·cm, gave 0.8 to 2.3 times, and 34 that were run with spin 0.2 to 1.9. In semimetals and other hosts with few carriers, 46 gave 0.1 to 3.3 times. That leaves out the cases that we call unresolved and ten whose guests lay in another place, and no larger amount was compared. The functionals share these errors, so their spread is no bound on them.", "lab check": "This method narrowly passed its lab check on crystals. r²SCAN (or PBEsol, for three with moments) was off by a factor of 1.32 on average, where our limit for passing is 1.35, against the measured residual resistivities of 21 crystals with 2 to 26% of vacancies or solutes. It gave 0.6 to 1.3 times the measured value, but 3.5 times for one nitride whose perfect crystal is unstable. It put in the right order all ten pairs that differ only in amount, and whose measured values differ by over 20%. None had interstitials or exchanged atoms, and none was of NiAl, TiN, Ru, Mo, Rh or Ir.", "doubts": ["Some of these results are doubtful; see the notes after them."], "results": {"r²SCAN": {"the residual resistivity, in µΩ·cm": 33.8, "the same from each cell alone, µΩ·cm": [31.1, 31.2, 39.1], "the same from η of 0.2 to 0.6 eV, µΩ·cm": 34.8, "the same for the perfect crystal, which should give zero, µΩ·cm": 0.8, "states at the Fermi level, per eV and atom": 0.3, "the perfect crystal's states there": 0.29}, "PBEsol": {"the residual resistivity, in µΩ·cm": 31.6, "the same from each cell alone, µΩ·cm": [28.7, 29.4, 36.7], "the same from η of 0.2 to 0.6 eV, µΩ·cm": 32.5, "the same for the perfect crystal, which should give zero, µΩ·cm": 0.7, "states at the Fermi level, per eV and atom": 0.32, "the perfect crystal's states there": 0.31}, "LDA": {"the residual resistivity, in µΩ·cm": 31.0, "the same from each cell alone, µΩ·cm": [28.1, 28.9, 36.0], "the same from η of 0.2 to 0.6 eV, µΩ·cm": 32.0, "the same for the perfect crystal, which should give zero, µΩ·cm": 0.7, "states at the Fermi level, per eV and atom": 0.32, "the perfect crystal's states there": 0.31}}, "the methods' range, as % of their mean": 9, "the resistivity over the number of defects for each 100 of all the sites, µΩ·cm": {"r²SCAN": 12, "PBEsol": 11, "LDA": 11}, "each element's rough share of the states at the Fermi level within the atoms' spheres, in r²SCAN, %": {"Cu": 54, "Al": 43, "Cl": 2}, "the relaxed cells, in PBEsol": {"density, g/cm³": 4.43, "the perfect crystal's density, g/cm³": 4.49, "swelling over the perfect crystal with as many sites, % by volume (unsure by 0.5 points or more)": 2.0, "the largest principal strain of any cell against the perfect crystal, at equal volumes, % (unsure by up to 2 points)": 0.5, "rms move of the atoms from their sites, Å": 0.24, "shortest and typical distance from an atom of the first element to the nearest of the second, Å": {"Cl–Cl": [3.18, 5.47], "Cl–Cu": [2.35, 2.76], "Cl–Al": [2.31, 2.41], "Cu–Cu": [2.39, 2.42], "Cu–Al": [2.41, 2.51], "Al–Al": [2.64, 2.71]}}, "the first cell": {"vectors, Å": [[-12.04, -6.045, 4.839], [-6.047, 12.126, -4.86], [-3.015, -9.08, -12.123]], "atoms, Å": [["Al", -16.01, -7.01, -7.27], ["Al", -15.93, -5.14, -9.67], ["Al", -17.11, -3.94, -7.31], ["Al", -14.04, 1.06, -12.15], ["Al", -12.99, -3.99, -9.64], ["Al", -13.06, -1.92, -12.12], ["Al", -14.16, -0.96, -9.69], ["Al", -5.1, -8.1, -9.72], ["Al", -10.02, -0.85, -12.09], ["Al", -10.04, 0.95, -14.57], ["Al", -11.07, 2.06, -12.14], ["Al", -14.1, -5.09, -7.26], ["Al", -13.12, -10.03, -4.82], ["Al", -13.05, -8.11, -7.26], ["Al", -14.11, -6.99, -4.84], ["Al", -11.12, -2.02, -9.69], ["Al", -9.96, -5.06, -9.82], ["Al", -11.16, -3.92, -7.28], ["Al", -8.08, 1.04, -12.07], ["Al", -6.95, -3.93, -9.66], ["Al", -6.88, -2.0, -12.08], ["Al", -8.12, -0.91, -9.78], ["Al", -8.15, -5.12, -7.39], ["Al", -13.03, 2.07, -9.68], ["Al", -6.98, -8.22, -7.34], ["Al", -8.09, -7.08, -4.76], ["Al", -5.07, -2.0, -9.69], ["Al", -4.03, -6.97, -7.3], ["Al", -4.1, -4.97, -9.52], ["Al", -11.18, -8.19, -4.78], ["Al", -16.12, -1.03, -7.46], ["Al", -16.1, 0.96, -9.7], ["Al", -17.18, 2.1, -7.29], ["Al", -14.17, 0.94, -7.29], ["Al", -13.0, -3.96, -4.85], ["Al", -13.04, -2.03, -7.29], ["Al", -14.1, -0.96, -4.89], ["Al", -11.1, 3.98, -9.72], ["Al", -10.04, -0.96, -7.28], ["Al", -10.04, 1.01, -9.74], ["Al", -11.14, 2.07, -7.31], ["Al", -2.08, -5.0, -7.16], ["Al", -6.98, 2.12, -9.74], ["Al", -19.04, -2.02, -7.34], ["Al", -8.01, 5.06, -9.74], ["Al", -11.09, -2.05, -4.87], ["Al", -9.99, -7.02, -2.5], ["Al", -10.05, -5.04, -4.76], ["Al", -11.09, -3.96, -2.41], ["Al", -8.13, 0.98, -7.32], ["Al", -7.33, -4.36, -4.85], ["Al", -7.22, -1.82, -7.34], ["Al", -8.1, -0.96, -4.86], ["Al", -17.07, -2.04, -4.91], ["Al", -3.94, -0.83, -7.36], ["Al", -16.03, -5.04, -4.87], ["Al", -5.08, 2.11, -7.29], ["Al", -4.81, -1.69, -4.84], ["Al", -10.06, 5.04, -7.31], ["Al", -3.84, -5.14, -4.78], ["Al", -5.11, -4.01, -2.41], ["Al", -14.06, -5.02, -2.46], ["Al", -12.99, -8.06, -2.45], ["Al", -14.13, -6.87, -0.07], ["Al", -10.86, -7.89, -0.05], ["Al", -16.0, -0.97, -2.44], ["Al", -15.98, 0.93, -4.96], ["Al", -16.82, 1.8, -2.42], ["Al", -8.09, -5.12, -2.36], ["Al", -13.03, 2.05, -4.91], ["Al", -13.02, 4.0, -7.28], ["Al", -14.08, 5.11, -4.87], ["Al", -14.06, 0.96, -2.46], ["Al", -13.01, -3.96, -0.03], ["Al", -13.01, -2.06, -2.46], ["Al", -14.08, -0.98, -0.02], ["Al", -11.11, 3.98, -4.93], ["Al", -10.02, -1.0, -2.46], ["Al", -10.03, 0.95, -4.91], ["Al", -11.11, 2.0, -2.49], ["Al", -8.19, 6.94, -7.21], ["Al", -7.01, 2.11, -4.91], ["Al", -7.01, 3.97, -7.33], ["Al", -8.11, 5.03, -4.98], ["Al", -11.09, -2.07, -0.02], ["Al", -15.97, 5.15, -2.46], ["Al", -9.96, -5.08, -0.01], ["Al", -11.11, -3.92, 2.32], ["Al", -8.16, 0.91, -2.53], ["Al", -6.96, -4.02, -0.01], ["Al", -6.97, -2.07, -2.44], ["Al", -8.1, -1.01, -0.01], ["Al", -5.09, 4.03, -4.9], ["Al", -3.96, -0.91, -2.33], ["Al", -3.99, 1.05, -4.95], ["Al", -4.89, 1.89, -2.48], ["Al", -2.04, 1.02, -2.44], ["Al", -6.96, 8.2, -4.91], ["Al", -1.21, -1.78, -2.34], ["Al", -2.11, -0.9, 0.11], ["Al", -14.06, 7.04, -2.43], ["Al", -12.95, 2.04, -0.02], ["Al", -12.95, 3.96, -2.58], ["Al", -13.78, 4.81, -0.11], ["Al", -5.07, -2.07, -0.02], ["Al", -10.09, 4.92, -2.47], ["Al", -10.01, 7.04, -4.91], ["Al", -11.03, 8.12, -2.47], ["Al", -14.07, -5.09, -12.07], ["Al", -13.08, -10.13, -9.71], ["Al", -10.02, 0.91, -0.01], ["Al", -14.08, -7.06, -9.71], ["Al", -7.26, 1.76, 0.02], ["Al", -11.29, -3.86, -11.9], ["Al", -17.1, 4.04, -0.07], ["Al", -3.89, 5.16, -2.51], ["Al", -15.93, 0.98, 0.02], ["Al", -8.04, -0.87, -14.64], ["Al", -11.19, -8.23, -9.66], ["Al", -15.91, -0.81, -12.26], ["Al", -9.97, -11.19, -9.75], ["Al", -11.08, -10.04, -7.31], ["Al", -7.82, -4.78, -12.09], ["Al", -6.99, -10.06, -9.74], ["Al", -4.0, 1.0, -0.03], ["Al", -8.11, -7.03, -9.82], ["Al", -17.06, -8.05, -9.72], ["Al", -4.01, -6.97, -12.13], ["Al", -13.01, -2.02, 2.39], ["Al", -5.02, -3.99, -12.12], ["Al", -14.14, -11.08, -7.28], ["Al", -19.26, -4.16, -9.69], ["Al", -13.32, -13.83, -7.31], ["Al", -14.22, -12.94, -4.79], ["Cl", -17.63, -2.58, -10.69], ["Cl", -9.85, -6.76, -7.19], ["Cl", -5.64, -3.42, -6.33], ["Cl", -18.51, 2.69, -4.0], ["Cl", -7.96, 6.15, -2.39], ["Cl", -6.47, 3.47, -1.56], ["Cu", -18.05, -6.0, -8.51], ["Cu", -6.01, 0.06, -10.92], ["Cu", -14.96, -3.02, -10.92], ["Cu", -15.02, -3.07, -8.49], ["Cu", -12.06, 0.06, -13.35], ["Cu", -12.09, 0.05, -10.91], ["Cu", -15.08, -9.06, -6.04], ["Cu", -15.07, -8.98, -3.61], ["Cu", -12.07, -6.05, -8.49], ["Cu", -12.11, -6.03, -6.05], ["Cu", -9.08, -2.97, -10.96], ["Cu", -9.05, -3.04, -8.52], ["Cu", -9.03, -9.15, -6.06], ["Cu", -15.11, 3.01, -8.52], ["Cu", -6.15, -6.11, -8.51], ["Cu", -6.13, -6.23, -6.09], ["Cu", -18.2, 0.09, -8.5], ["Cu", -18.05, 0.0, -6.11], ["Cu", -15.05, -3.02, -6.09], ["Cu", -15.06, -3.0, -3.67], ["Cu", -12.08, 0.01, -8.5], ["Cu", -12.07, 0.01, -6.09], ["Cu", -9.06, 3.1, -10.95], ["Cu", -9.06, 3.02, -8.54], ["Cu", -12.03, -6.03, -3.66], ["Cu", -12.04, -6.03, -1.23], ["Cu", -9.08, -3.06, -6.09], ["Cu", -9.01, -3.01, -3.64], ["Cu", -6.06, 0.06, -8.52], ["Cu", -6.06, 0.06, -6.11], ["Cu", -5.97, -6.06, -3.67], ["Cu", -12.07, 6.05, -6.1], ["Cu", -2.92, -2.93, -6.03], ["Cu", -3.17, -3.0, -3.62], ["Cu", -5.99, 5.95, -8.51], ["Cu", -6.07, 6.09, -6.09], ["Cu", -15.1, 3.03, -6.11], ["Cu", -15.04, 3.05, -3.69], ["Cu", -15.05, -2.98, -1.25], ["Cu", -3.03, 3.05, -3.66], ["Cu", -12.06, -0.02, -3.68], ["Cu", -12.05, -0.02, -1.24], ["Cu", -9.08, 3.0, -6.14], ["Cu", -9.09, 2.98, -3.71], ["Cu", -12.03, -6.01, 1.2], ["Cu", -12.02, -6.02, 3.63], ["Cu", -9.03, -3.04, -1.22], ["Cu", -9.01, -3.04, 1.2], ["Cu", -6.06, 0.05, -3.67], ["Cu", -6.05, -0.03, -1.23], ["Cu", -9.05, 9.09, -6.07], ["Cu", -9.06, 9.12, -3.66], ["Cu", -15.03, 3.06, -1.26], ["Cu", -18.04, -6.02, -10.95], ["Cu", -12.0, 6.06, -3.67], ["Cu", -12.0, 6.08, -1.24], ["Cu", -12.04, -0.01, 1.19], ["Cu", -15.06, -9.06, -8.49], ["Cu", -9.17, 2.95, -1.22], ["Cu", -12.03, -6.08, -10.89], ["Cu", -5.91, 6.13, -3.7], ["Cu", -8.83, -2.78, -13.34], ["Cu", -12.02, -12.12, -8.49], ["Cu", -12.1, -11.95, -6.07], ["Cu", -9.06, -9.1, -10.92], ["Cu", -9.03, -9.14, -8.53], ["Cu", -3.0, 3.07, -1.24], ["Cu", -6.03, -6.03, -10.92], ["Cu", -9.09, 3.06, -15.77], ["Cu", -9.07, 3.08, -13.36]]}, "notes_on_the_results": {"doubts": ["In the relaxation up to 9 of a cell's atoms on sites moved by over 0.6 Å, so many of its defects may have changed their form, and the name says only how they began."]}, "run_times": ["relaxations with the learned potential PET-MAD, and not DFT, 4 runs (210 atoms): 43 to 78 s each on 4 vCPUs (AMD EPYC, Intel Xeon).", "PBEsol relaxation, in VASP, 5 runs (210 atoms): 405 to 6,260 s each on 32 vCPUs (AMD EPYC, Intel Xeon).", "r²SCAN single point with optical matrix elements, in VASP, 6 runs (210 atoms): 1,344 to 4,067 s each on 32 vCPUs (AMD EPYC, Intel Xeon).", "PBEsol single point with optical matrix elements, in VASP, 6 runs (210 atoms): 1,406 to 2,911 s each on 32 vCPUs (AMD EPYC, Intel Xeon).", "LDA single point with optical matrix elements, in VASP, 6 runs (210 atoms): 1,310 to 1,952 s each on 32 vCPUs (AMD EPYC)."]}